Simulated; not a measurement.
{"formula": "Hf2Pd9Bi", "space_group": "P4/mmm", "property": "Bader charges", "method": {"name": "r²SCAN, with Bader's analysis of the density", "program": "our DFT code", "known_error": "In our tests on over 100 crystals, our DFT code's and VASP's mean charges of an element differed by 0.01 e in the median, and by about 0.3 e at most, in perchlorates, where our DFT code's match a calculation with all the electrons."}, "notes": ["Sites are numbered by element in the order of the structure's list, and are given only where an element's atoms differ by 0.05 e or more.", "A Bader charge is not an oxidation state: in a salt it's usually smaller, and in an alloy it also counts how the atoms share the space.", "Our own script averages the atoms' charges, and gives any maximum of the density on a bond between two like atoms of a non-metal or metalloid to those atoms.", "Electrons between the atoms, as in an electride, count as an atom's unless the density has a maximum there.", "The values leave out spin–orbit coupling."], "structure": {"cell": {"a": 4.011, "c": 12.143}, "sites": [["Hf", "2g", 0, 0, 0.3368], ["Pd", "1c", 0.5, 0.5, 0], ["Pd", "2e", 0, 0.5, 0.5], ["Pd", "2h", 0.5, 0.5, 0.3382], ["Pd", "4i", 0, 0.5, 0.1787], ["Bi", "1a", 0, 0, 0]], "relaxed_in": "r²SCAN", "starting_structure": "a calculated one from the Alexandria database"}, "values": {"mean_charges_e": {"Hf": 1.85, "Pd": -0.47, "Bi": 0.56}, "charges_of_unlike_sites_e": {"Pd1": -0.28, "Pd2": -0.61, "Pd3": -0.55, "Pd4": -0.42}, "mean_basin_volumes_Å3": {"Hf": 12.4, "Pd": 16.8, "Bi": 19.3}}, "ground_state": {"method": "r²SCAN", "program": "our DFT code", "energy_above_hull_meV_per_atom": 5, "magnetic_order": "none"}, "run_times": {"this_property": ["Our DFT code, r²SCAN single point with Bader charges (12 atoms, 432 k-points): 40 s on 4 vCPUs (AMD EPYC)."]}}